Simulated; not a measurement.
{"formula": "BiSb7Te12", "space_group": "C2/m", "property": "point defect", "of": {"defect": "Sn on Sb's site", "site": ["Sb", "8j", 0.146, 0.375, 0.1919]}, "method": {"name": "r²SCAN+rVV10 supercell at one k-point, searched from several starting structures in PBEsol, corrected for its size, and set against HSE06's band edges", "program": "VASP 6.6.1, with our DFT code for the band edges and the permittivity, and pydefect 0.10.1 for the correction", "known_error": "Twenty donors' levels were 0.15 eV from measured ones on average, but the seven deeper than 0.1 eV were 0.4 off and the worst 1.4; formation energies were 0.5 eV off for Schottky and Frenkel pairs, nearly all in halides, and a like calculation of neutral oxygen vacancies was 0.8 eV off."}, "notes": ["Only the nearest neighbours are listed, so longer bonds may be left out.", "The remaining notes are on the crystal's structure and ground state.", "The ground state's band edges weren't searched for again with spin–orbit coupling, so its gap with that may be too wide. The ground state's two gaps alone don't show whether spin–orbit coupling has inverted the bands.", "Without spin–orbit coupling, the gap in r²SCAN+rVV10 of a compound of Pb, Bi or Po can be far wider than the real one, as it is in PbTe and Bi₂Te₃.", "With spin–orbit coupling a gap in r²SCAN+rVV10 is usually too narrow, unless the bands are inverted, so it needn't be nearer the real one than the gap without."], "structure": {"cell": {"a": 14.898, "b": 17.192, "c": 11.474, "beta": 115.62}, "sites": [["Bi", "4i", 0.1035, 0, 0.8066], ["Sb", "4i", 0.3949, 0, 0.1879], ["Sb", "8j", 0.1004, 0.2498, 0.8055], ["Sb", "8j", 0.146, 0.375, 0.1919], ["Sb", "8j", 0.1477, 0.1257, 0.1908], ["Te", "2a", 0, 0, 0], ["Te", "2b", 0, 0.5, 0], ["Te", "4g", 0, 0.2499, 0], ["Te", "4i", 0.2198, 0, 0.6411], ["Te", "4i", 0.2852, 0, 0.3531], ["Te", "8j", 0.0341, 0.3754, 0.3547], ["Te", "8j", 0.0393, 0.1284, 0.3591], ["Te", "8j", 0.215, 0.2503, 0.6455], ["Te", "8j", 0.2491, 0.3741, -0.0004]], "relaxed_in": "r²SCAN+rVV10", "starting_structure": "an ordered model of a disordered alloy, made by putting other elements into a structure from the Materials Project or the Crystallography Open Database and relaxing it with the learned potential PET-OMat"}, "values": {"host_band_gap_eV": 0.48, "stable_charges": [0, -1], "transition_levels": [{"charges": "0/-1", "above_valence_band_eV": 0.0, "below_conduction_band_eV": 0.48, "kind": "shallow acceptor"}], "formation_energy_with_fermi_level_at_valence_band_top_eV": {"0": 0.05, "-1": 0.05}, "formation_energy_with_fermi_level_in_mid_gap_eV": -0.19, "growth_for_these_energies": {"favours_the_defect": "most", "chemical_potentials_from_elements_at_0_K_eV": {"Sn": -0.59, "Sb": -0.33}, "in_equilibrium_with": ["elemental Te", "solid Sn₃Te₄ from Alexandria", "solid Bi₂SnTe₄ from the Materials Project"]}}, "ground_state": {"method": "r²SCAN+rVV10", "program": "our DFT code", "energy_above_hull_meV_per_atom": 0, "magnetic_order": "none"}, "notes_on_the_results": {"notes": ["Charges from +1 to −1 were calculated, in a supercell of 80 atoms whose images lie 13.7 Å apart. There, at one mean-value k-point, away from Γ, VASP relaxed ten defect structures with PBEsol, and then, with r²SCAN+rVV10, the best at each charge that the defect held. A relaxation stops, often at its first step in the second functional, once it is predicted to gain under 4 meV more in the first or 8 meV in the second, and that gain is counted. One that runs out of steps may have up to 50 meV left. The size correction (after Kumagai and Oba) uses a static permittivity of 24 to over 200 by axis, from our DFT code's perturbation theory with r²SCAN. That functional gives this crystal a direct gap of only 0.34 eV, so the permittivity is a rough one, from a coarse k-mesh that avoids the points of high symmetry. Of three sites it is on the one that is lowest at a charge of −1, by 0.01 and 0.02 eV in PBEsol. Its other charges were started only there, and on another site its levels may differ. Of the four sites that Sb has, only three were calculated.", "Aligned by the mean electrostatic potential, HSE06's valence-band top lies 0.12 eV below r²SCAN+rVV10's, and its conduction-band bottom 0.05 eV above r²SCAN+rVV10's, whose gap is 0.31 eV with the supercell's settings. These values leave out spin–orbit coupling, which narrows the ground state's gap by 0.14 eV. Unless it is said below, a deep level stays put while those edges move, so its depth changes by that edge's shift.", "The level (0/−1) is shallow: no deeper state of its hole was found by a search that began in PBEsol, and a hydrogen-like model with a calculated band mass of 0.14 free-electron masses binds it by under 0.01 eV.", "At a charge of −1, it has 6 Te at 3.04 to 3.23 Å, where Sb had 6 Te at 2.99 to 3.19 Å.", "With the Fermi level less than 0.43 eV below the conduction-band bottom its energy is below zero, so it would form until it had pushed the Fermi level back."]}, "run_times": {"this_property": ["Our DFT code, r²SCAN single point (40 atoms, 8 k-points): 31 s on 4 vCPUs (Intel Xeon).", "Our DFT code, r²SCAN single point (40 atoms, 36 k-points): 30 s on 16 vCPUs (AMD EPYC).", "Our DFT code, r²SCAN single point with band energies, 4 runs (40 atoms, 3×3×3 k-mesh): from 37 s (bands at 30 k-points) to 77 s (bands at 59 k-points) on 16 vCPUs (AMD EPYC), summing to 3.2 min.", "Our DFT code, r²SCAN single point with band energies (40 atoms, 18 k-points, bands at 4 k-points): 75 s on 4 vCPUs (Intel Xeon 6975P-C).", "Our DFT code, HSE06 single point with band energies (40 atoms, 4 k-points, bands at 5 k-points): 10 min on 32 vCPUs (AMD EPYC).", "Our DFT code, r²SCAN DFPT permittivity and Born charges with their ground state (40 atoms, 9 k-points): 3.4 min on one H100 GPU.", "Our DFT code, r²SCAN DFPT Γ-point phonons with their ground state (40 atoms, 9 k-points): 11 s on one H100 GPU.", "pydefect, finite-size charge corrections, 9 runs: 2 to 4 s each on 4 vCPUs (AMD EPYC), summing to 28 s.", "Its runs, timed or not, include those on the perfect crystal, and any on an element, but not those behind its hull of competing phases."]}}